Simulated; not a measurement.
{"property": "formation energy and charge levels of a defect in a 2D semiconductor or insulator", "host": "monolayer MoTe₂ (2H)", "formula": "MoTe2", "defect": "the atoms of CH₂ on a site of Te", "symbol": "CH₂_Te", "series": ["Groups on a site of Te, in monolayer MoTe₂, with what is put in changing", "Monolayers with CH₂ on the site of an anion, with the host changing"], "method": "Plane-wave PAW DFT in our DFT code, on a free-standing monolayer that repeats only in its plane, with no symmetry and no vibrations. r²SCAN+rVV10 made 80 rough relaxations in a cell of 36 sites at one k-point, from different sites, remade bonds, random moves and net spins, and from the lowest neutral shapes among 120 relaxations in the learned potential PET-MAD and in another. r²SCAN+rVV10 relaxed the lowest few at each charge in the main cell of 108 sites at Γ, and HSE06, which has no dispersion here, relaxed the lowest few of those, and each charge's shape at the next. r²SCAN+rVV10 also tried HSE06's lowest. rev-vdW-DF2 relaxed only r²SCAN+rVV10's lowest, or failing that HSE06's. Each of these three functionals has its own lattice, which is held. Forces were brought under 0.025 eV/Å. The charges from −2 to +2 were tried. The screened hybrid is a single point on HSE06's structure. It is r²SCAN with a share of exact exchange that follows the sheet's calculated screening, from 5% at short range to 100% at long range. Spin–orbit coupling is only in the values that name it, which are single points with any moment along the normal. Each listed charge's lowest state in the main cell was tested by our DFT code's search for lower electronic states. A charged cell is corrected to a lone defect by our own form of the dielectric-slab correction (after Komsa and others, Phys. Rev. X 4, 031044), with r²SCAN+rVV10's static polarisabilities and the far atoms' potentials.", "lab_check_and_known_error": "This kind missed its lab check for levels, sites and ionisation energies, and passed it for the type of doping. The levels were measured by tunnelling in Mo and W dichalcogenides on substrates, while these sheets are free, and are themselves uncertain by 0.1 to 0.35 eV. With spin–orbit shifts added, HSE06's one-electron levels missed 21 measured depths by 0.30 eV on average (14% of the gap, against a mark of 10%), mostly by being shallower, and ordered 87% of clearly different pairs rightly. Its charge transition levels missed 12 by 0.29 eV (15%), the screened hybrid's by 0.27 (14%), and both ordered only 55% rightly. HSE06 had the measured type of doping in 24 of 26 cases, and the site, shape or spin in 10 of 14, some of them measured on thicker crystals, and two hosts' ionisation energies missed by 3% on average. Before doubtful measurements were set aside those were 25 of 29, 10 of 15 and, for three hosts, 6%. No formation energy was checked against a measurement. In r²SCAN+rVV10, and mostly in Mo and W dichalcogenides, a cell about twice as large moved formation energies and levels by 0.02 eV on average (under 1% of the mean energy or gap), though a shallow carrier's can move by 0.2. In that functional VASP repeated 49 formation energies to 0.02 eV on average (0.7% of their mean size), and 99 levels to under 0.01 eV (0.3% of the gap). In 59 cases from across this kind, a search with three times the starts found an HSE06 state that was over 0.1 eV lower (4% of a typical gap) at 10 of 195 charges, by up to 0.85 eV, though at none in a Mo or W dichalcogenide.", "definitions": "A defect counts as named while its guests stay near their sites and no other atom leaves its own by most of a bond. Other defects of the same atoms, such as swaps, weren't searched in full. Charge transition levels are thermodynamic, between the lowest shapes and spins found at each charge, and include the weakly screened energy of charging a sheet in vacuum. Of the band gaps, only the screened hybrid's and G₀W₀'s have that energy too, so a level just beyond another method's edge (a negative depth) can be inside a free sheet's gap. The screened hybrid's depths can be a few tenths of an eV too large, as its gap is mostly wider than G₀W₀'s and lacks spin–orbit coupling. A substrate or a dielectric would narrow the gap, and make donors and acceptors shallower. A carrier spreads over the cell if its mean weight on the outer half of the atoms is over 60% of that on all. A charge that is only such a carrier isn't counted, and a method that doesn't hold a charge has no value for its levels. A defect that is positive at mid-gap acts as a donor, and one that is negative as an acceptor, while a neutral one may still be a deep trap. There two charges are given where a level lies within 0.1 eV, and a neutral defect's spread carrier counts as given up. The screening length is 2π times the in-plane polarisability. One-electron levels are Kohn–Sham eigenvalues above that method's valence band, aligned by the far atoms with no charge correction. They're among the ten bands on either side of the last filled one, less those that spread over the cell. Without spin or spin–orbit coupling each holds two electrons. HSE06's solid reservoirs have r²SCAN+rVV10's cells, which are scaled to its own minimum unless they hold layers, chains or molecules. In a limit that is rich in one of the host's elements, the monolayer sets the other's, and no further compound is considered. A method in which the monolayer is unstable against its elements has no such limits. Heights count from the bent sheet, and nearest atoms are in Å from the defect's middle, with z along the normal. Moments are Hirshfeld's. A small v is a vacancy.", "notes": ["CH₂_Te(-1) has opposed moments in HSE06, which favours them, so it may be a broken-symmetry stand-in for the true spin state. Its largest moment is 0.7 μB there, and 0.6 in r²SCAN+rVV10.", "At the charge +2, r²SCAN+rVV10 didn't hold a further hole at the defect.", "At the charge +1, r²SCAN+rVV10 didn't hold a further hole at the defect.", "In HSE06 the level to the charge -2 lies well inside the conduction band, and isn't listed."], "host_values": {"lattice_constants_Å": {"HSE06": [3.512], "r²SCAN+rVV10": [3.54], "rev-vdW-DF2": [3.538]}, "bonds_in_HSE06_Å": {"Mo–Te": [2.7]}, "band_gap_eV": {"HSE06": 1.57, "screened hybrid": 1.9, "r²SCAN+rVV10": 1.17, "rev-vdW-DF2": 1.11, "r²SCAN+rVV10 with spin–orbit coupling": 1.04, "G₀W₀ from r²SCAN, on HSE06's structure": 1.67}, "valence_band_from_the_vacuum_eV": {"HSE06": -5.22, "screened hybrid": -5.4, "r²SCAN+rVV10": -5.08, "rev-vdW-DF2": -5.08, "r²SCAN+rVV10 with spin–orbit coupling": -4.95}, "static_screening_length_in_r²SCAN+rVV10_Å": 67.6, "carriers_trapped_by_the_perfect_sheet": {"about": "In the same cells and methods, the sheet with no defect was searched for a pair of holes or of electrons that traps itself, from joined atoms and broken bonds, and in HSE06 for a single carrier, from a few distortions. A positive depth means that they are lower trapped than in the band, and a negative one that the state is metastable. No barrier to trapping was calculated, and none of this was checked against a measurement.", "states": [{"carriers": "an electron", "structure_in_HSE06": "No bond is made or broken. The largest moment is 0.78 μB, on Mo.", "transition": "(0/-1)", "below_the_conduction_band_eV": {"HSE06": -0.06, "screened hybrid": 0.02}}, {"carriers": "two electrons", "structure_in_HSE06": "No bond is made or broken. The largest moment is 0.80 μB, on Mo.", "transition": "(0/-2)", "below_the_conduction_band_eV": {"HSE06": -0.33, "screened hybrid": -0.24}}]}, "formation_energy_eV_per_formula_unit": {"HSE06": -1.0, "r²SCAN+rVV10": -0.66, "rev-vdW-DF2": -0.53}}, "formation_energy_when_neutral_eV": {"from graphite, H₂ gas and solid Te (P3_121)": {"HSE06": 1.64, "r²SCAN+rVV10": 1.53, "rev-vdW-DF2": 1.49}, "on the two limits": "They are lower bounds, since a guest's own compounds with the host's elements may form first, which can raise them by several eV.", "Mo-rich, with C from graphite and H from H₂ gas": {"HSE06": 1.14, "r²SCAN+rVV10": 1.19, "rev-vdW-DF2": 1.23}, "Te-rich, with C from graphite and H from H₂ gas": {"HSE06": 1.64, "r²SCAN+rVV10": 1.53, "rev-vdW-DF2": 1.49}}, "charge_with_the_Fermi_level_at_mid_gap": {"HSE06": "0", "screened hybrid": "0", "r²SCAN+rVV10": "0", "rev-vdW-DF2": "0"}, "charges_stable_within_the_gap": {"HSE06": [0, -1], "screened hybrid": [0, -1]}, "charge_transition_levels": [{"transition": "(0/-1)", "from_the_vacuum_eV": {"HSE06": -3.85, "screened hybrid": -3.78, "r²SCAN+rVV10": -3.84, "rev-vdW-DF2": -3.83, "r²SCAN+rVV10 with spin–orbit coupling": -3.83}, "above_the_valence_band_eV": {"HSE06": 1.37, "screened hybrid": 1.62, "r²SCAN+rVV10": 1.23, "rev-vdW-DF2": 1.25, "r²SCAN+rVV10 with spin–orbit coupling": 1.12}, "below_the_conduction_band_eV": {"HSE06": 0.2, "screened hybrid": 0.28, "r²SCAN+rVV10": -0.06, "rev-vdW-DF2": -0.14, "r²SCAN+rVV10 with spin–orbit coupling": -0.08}}], "agreement_of_the_methods": "HSE06, r²SCAN+rVV10 and rev-vdW-DF2 agree on the sign of the formation energy from the elements, and span 0.15 eV, or 9% of the largest. HSE06, screened hybrid, r²SCAN+rVV10 and rev-vdW-DF2 agree on its charge at mid-gap. From the vacuum, the 4 functionals' (0/-1) levels span 0.07 eV, or 4% of HSE06's gap.", "states": [{"charge": 0, "method": "HSE06", "net_spin_μB": 0, "structure": "One C lies 0.67 Å inwards and 0.16 Å sideways from a site of Te, with 2 H at 1.10 and 1.19 Å and 3 Mo at 2.15 (×2) and 2.32 Å. One H lies 0.23 Å inwards and 0.94 Å sideways from a site of Te, with 1 C at 1.19 Å and 1 Mo at 1.82 Å. One H lies 0.37 Å outwards and 0.52 Å sideways from a site of Te, with 1 C at 1.10 Å.", "Bader_charges_e": ["C -0.80", "H -0.04", "H +0.05"], "one_electron_levels_in_the_gap_eV": {"HSE06": [], "r²SCAN+rVV10 with spin–orbit coupling": []}, "nearest_atoms": ["C -0.21 -0.12 1.06", "H 0.74 0.43 1.50", "H -0.53 -0.30 2.09", "Mo 1.54 0.89 -0.07", "Mo -0.08 -1.92 -0.10", "Mo -1.71 0.90 -0.10", "Te 3.37 -0.05 1.72", "Te 1.64 2.95 1.72", "Te -1.79 -3.01 1.71", "Te -3.50 -0.04 1.71", "Te -0.07 -0.04 -2.04", "Te 1.62 -3.00 1.73", "Te -1.79 2.90 1.73", "Mo 3.44 -2.08 -0.04", "Mo -0.08 4.01 -0.04", "Mo -3.59 -2.07 -0.05"], "next_states_found": [{"higher_by_eV": {"HSE06": 0.07}, "net_spin_μB": 0, "structure": "One C lies 0.80 Å inwards from a site of Te, with 1 H at 1.09 Å and 3 Mo at 2.11 and 2.14 (×2) Å. One H lies 0.12 Å from the sheet's middle plane, in a hollow, with 3 Mo at 1.94 (×2) and 1.98 Å. One H lies 0.29 Å outwards from a site of Te, with 1 C at 1.09 Å."}]}, {"charge": -1, "method": "HSE06", "net_spin_μB": 1, "structure": "One C lies 0.62 Å inwards and 0.26 Å sideways from a site of Te, with 2 H at 1.09 and 1.18 Å and 3 Mo at 2.15 (×2) and 2.27 Å. One H lies 0.19 Å inwards and 0.84 Å sideways from a site of Te, with 1 C at 1.18 Å and 1 Mo at 1.82 Å. One H lies 0.40 Å outwards and 0.65 Å sideways from a site of Te, with 1 C at 1.09 Å. Of the host's atoms, these have drawn together: Mo–Mo from 3.51 to 3.13 Å and Mo–Mo from 3.51 to 3.14 Å.", "largest_moments_μB": ["Mo 0.73", "Mo 0.67", "Mo -0.34", "Mo -0.13", "Mo 0.12", "Mo -0.06"], "Bader_charges_e": ["C -0.78", "H -0.05", "H +0.04"], "one_electron_levels_in_the_gap_eV": {"HSE06": ["0.53: up, filled, 71% on Mo, 27% on Te", "0.19: down, filled, 70% on Mo, 28% on Te"], "r²SCAN+rVV10 with spin–orbit coupling": ["0.60: filled"]}, "charge_correction_eV": 0.64, "nearest_atoms": ["C -0.21 -0.12 1.10", "H 0.74 0.44 1.53", "H -0.53 -0.32 2.12", "Mo 1.48 0.87 -0.07", "Mo -1.66 0.91 -0.12", "Mo -0.02 -1.89 -0.12", "Te 1.77 2.97 1.68", "Te 3.47 0.05 1.67", "Te -1.71 -2.98 1.70", "Te -3.44 -0.01 1.71", "Te -0.05 -0.03 -2.08", "Te 1.70 -2.93 1.72", "Te -1.69 2.92 1.72", "Mo -3.52 -2.04 -0.06", "Mo 0.01 4.06 -0.04", "Mo 3.52 -2.03 -0.04"], "next_states_found": [{"higher_by_eV": {"HSE06": 0.04}, "net_spin_μB": 1, "structure": "One C lies 0.78 Å inwards and 0.19 Å sideways from a site of Te, with 1 H at 1.09 Å and 3 Mo at 2.09 and 2.14 (×2) Å. One H lies 0.12 Å from the sheet's middle plane, bridging two atoms, with 2 Mo at 1.83 Å. One H lies 0.30 Å outwards and 0.15 Å sideways from a site of Te, with 1 C at 1.09 Å. Of the host's atoms, these have drawn together: Mo–Mo from 3.51 to 3.14 Å."}]}], "lowest_neutral_shapes_of_the_search": [{"method": "r²SCAN+rVV10, roughly, in the small cell", "above_the_lowest_eV": 0.0, "net_spin_μB": 0, "structure": "One C lies 0.65 Å inwards and 0.16 Å sideways from a site of Te, with 2 H at 1.10 and 1.18 Å and 3 Mo at 2.16 (×2) and 2.34 Å. One H lies 0.22 Å inwards and 0.94 Å sideways from a site of Te, with 1 C at 1.18 Å and 1 Mo at 1.84 Å. One H lies 0.38 Å outwards and 0.53 Å sideways from a site of Te, with 1 C at 1.10 Å."}, {"method": "r²SCAN+rVV10, roughly, in the small cell", "above_the_lowest_eV": 0.09, "net_spin_μB": 0, "structure": "One C lies 0.78 Å inwards from a site of Te, with 1 H at 1.09 Å and 3 Mo at 2.12 and 2.16 (×2) Å. One H lies 0.09 Å from the sheet's middle plane, in a hollow, with 3 Mo at 1.94 and 1.98 (×2) Å. One H lies 0.32 Å outwards from a site of Te, with 1 C at 1.09 Å."}, {"method": "r²SCAN+rVV10, roughly, in the small cell", "above_the_lowest_eV": 0.15, "net_spin_μB": 0, "structure": "One C lies 0.65 Å inwards and 0.08 Å sideways from a site of Te, with 2 H at 1.09 and 1.16 Å and 3 Mo at 2.13, 2.29 and 2.31 Å. One H lies 0.76 Å inwards and 1.07 Å sideways from a site of Te, with 1 C at 1.16 Å and 2 Mo at 2.00 and 2.03 Å. One H lies 0.44 Å outwards and 0.20 Å sideways from a site of Te, with 1 C at 1.09 Å."}, {"method": "r²SCAN+rVV10, roughly, in the small cell", "above_the_lowest_eV": 0.18, "net_spin_μB": 0, "structure": "One C lies 0.68 Å inwards and 0.11 Å sideways from a site of Te, with 2 H at 1.11 Å and 3 Mo at 2.14 and 2.23 (×2) Å. One H lies 0.84 Å sideways from a site of Te, with 1 C at 1.11 Å and 1 Mo at 2.19 Å. One H lies 0.06 Å outwards and 0.81 Å sideways from a site of Te, with 1 C at 1.11 Å and 1 Mo at 2.20 Å."}], "run_times": ["r²SCAN+rVV10 single point in our DFT code (36 atoms): 14 s on 4 vCPUs (AMD EPYC).", "r²SCAN+rVV10 rough relaxations of the search, up to eight in turn, in our DFT code, 14 runs (38 atoms): 147 to 971 s each on 4 vCPUs (AMD EPYC 9755).", "relaxations with a learned potential, and not DFT (38 atoms): 3 s on one shared H100.", "relaxations with the learned potential PET-MAD, and not DFT (38 atoms): 88 s on 16 vCPUs (AMD EPYC).", "r²SCAN+rVV10 single point in our DFT code, 5 runs (108 to 110 atoms): 46 to 405 s each on 16 vCPUs (AMD EPYC, AMD EPYC 9755, Intel Xeon 6975P-C).", "r²SCAN+rVV10 relaxation in our DFT code, 10 runs (110 atoms): 173 to 658 s each on 16 vCPUs (AMD EPYC 9755, Intel Xeon 6975P-C).", "HSE06 single point in our DFT code (108 atoms): 408 s on 16 vCPUs (AMD EPYC).", "HSE06 relaxation in our DFT code, 9 runs (110 atoms): 17 to 101 s each on one H100.", "HSE06 search for a lower electronic state in our DFT code, 5 runs (110 atoms): 81 to 284 s each on one H100.", "r²SCAN+rVV10 search for a lower electronic state in our DFT code, in which at least one calculation stopped for want of memory, 2 runs (110 atoms): 478 to 744 s each on 16 vCPUs (Intel Xeon 6975P-C).", "r²SCAN+rVV10 search for a lower electronic state in our DFT code, 2 runs (110 atoms): 31 to 81 s each on one H100.", "r²SCAN+rVV10 search for a lower electronic state in our DFT code, 3 runs (110 atoms): 1,019 to 1,279 s each on 16 vCPUs (Intel Xeon 6975P-C).", "screened hybrid single point in our DFT code (108 atoms): 43 s on one H200.", "screened hybrid single point with a search for a lower electronic state in our DFT code, 3 runs (110 atoms): 73 to 234 s each on one H100.", "rev-vdW-DF2 single point in our DFT code (108 atoms): 52 s on 16 vCPUs (AMD EPYC).", "rev-vdW-DF2 relaxation with a search for a lower electronic state in our DFT code, 3 runs (110 atoms): 216 to 573 s each on 16 vCPUs (AMD EPYC 9755, Intel Xeon 6975P-C).", "r²SCAN+rVV10 spin–orbit single point in our DFT code (108 atoms): 17 s on one H100.", "r²SCAN+rVV10 spin–orbit single point with a search for a lower electronic state in our DFT code, 3 runs (110 atoms): 31 to 85 s each on one H100."]}